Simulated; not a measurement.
{"formula": "AgFeO2", "space_group": "C2/c", "property": "magnetocrystalline anisotropy and orbital moments", "method": {"name": "r²SCAN with spin–orbit coupling, in the projected form, by second variation, without the spins' canting", "program": "dft", "known_error": "On insulators with first-row d³ or high-spin d⁵ ions in our tests, it missed the measured anisotropy by up to 0.35 meV per magnetic atom. On eight of those in the DFT code, second variation missed by up to 0.13 meV, which was half of that crystal's measured value, and gave the wrong sign for one with a tiny anisotropy. r²SCAN has no unique form for spins that can tilt. On 60 random magnets with small cells, in the DFT code but with older PAW data and coarser k-meshes, the spin–orbit part in its multicollinear form, which we trust less, differed from the projected form's by a median of 21%, and had the other sign for 6."}, "notes": ["These values belong to the calculated collinear order, which may well not be the real one, and another order would have others.", "The anisotropy is for 0 K, and includes the dipolar energy. We haven't tested the orbital moments against measurements.", "The remaining notes are on the crystal's structure and ground state.", "A non-collinear magnetic order, of which none was calculated, may be lower.", "In our tests on oxides, the gap in r²SCAN with a U missed measured ones by 0.5 eV on average, and was about as often too wide as too narrow.", "r²SCAN+U can choose the wrong magnetic order, or give one to a crystal that really has none."], "caution": "Some of these results are doubtful; see the notes after them.", "structure": {"cell": {"a": 12.737, "b": 3, "c": 5.426, "beta": 108.12}, "sites": [["Ag", "4a", 0, 0, 0], ["Fe", "4c", 0.25, 0.25, 0], ["O", "8f", 0.1654, 0.2414, 0.6073]], "relaxed_in": "r²SCAN+U (U = 2.5 eV on Fe)", "starting_structure": "a calculated one from the Alexandria database"}, "values": {"anisotropy_constant_MJ_per_m3": 0.13, "anisotropy_energy_meV_per_magnetic_atom": 0.041, "easy_axis": "[1 0 0.53]", "hard_axis": "[0.04 0 1]", "direction_is_clear_of_the_known_error": false, "orbital_moments_μB": {"spins along [1 0 0.53]": {"Fe": 0.019}, "spins along b": {"Fe": 0.016}}}, "ground_state": {"method": "r²SCAN+U", "program": "dft", "energy_above_hull_meV_per_atom": 54, "magnetic_order": "antiferromagnetic"}, "notes_on_the_results": {"notes": ["In the calculated order, spins are parallel out to 3.00 Å, and opposed in half of the Fe–Fe pairs at 3.10 Å. The real crystal's pattern can be another.", "Spin–orbit coupling is added to the collinear state by second variation. In r²SCAN the spin moments within atomic spheres are Fe ±3.89; O ±0.30 and ±0.11 μB. This calculation leaves out the U, so its moments and gap differ from the ground state's. Without spin–orbit coupling, and on a rough k-mesh, the gap is about 0.9 eV.", "The easiest direction comes out as [1 0 0.53]. Spins along b cost 0.041 meV per magnetic atom more, and along [0.04 0 1], the hardest, 0.246. The barrier between the first two is K = 0.133 MJ/m³, to within about 0.001 from the k-points and their smearing. K is less than semilocal functionals usually miss by in an insulator, so which direction is easier isn't settled.", "In meV per magnetic atom, the energy along b less that along [1 0 0.53] is made of +0.179 from spin–orbit coupling in second variation and −0.138 from the dipolar fields between the atoms (without a sample's shape). Half the change in each element's spin–orbit energy is Ag +0.069, Fe +0.093, O +0.014. That splits what two elements cause together equally between them, and would add up to the first part if second order were exact.", "Orbital moments are means over a site's atoms, projected on orthogonalised (Löwdin) atomic orbitals, in second variation, and positive where parallel to the atom's spin.", "The dipolar part is summed over the spin density of the run without spin–orbit coupling. It leaves out each atom's field on itself, taking an atom to be all the points that lie nearest to it. With touching spheres as the atoms, it would be −0.130 meV per magnetic atom, in place of −0.138.", "In its projected form, r²SCAN sees the spin density only along the direction that is being tested, so a tilt of the spins away from that direction has no exchange field. Symmetry lets the spins cant when they lie along some of these directions. The projected form leaves out the energy of that canting, which can exceed the whole anisotropy, and reverse its sign. Second variation in the multicollinear form, which includes canting but can also give an ion a false anisotropy, above all one of spin ½, would make the whole energy along b less that along [1 0 0.53] +0.042 meV per magnetic atom, in place of +0.041.", "The finest k-mesh has 864 points, with a smearing of 0.05 eV. The directions are compared by their free energies at that smearing. The PAW data and the cutoff, of 594 eV, are the defaults of the DFT code.", "The remaining notes are on the crystal's structure and ground state.", "The crystal lies 54 meV per atom above another structure of this formula, a measured one (COD 4331398) in space group R-3m."]}, "run_times": {"this_property": ["r²SCAN single point, 2 runs (16 atoms, spin-polarised): 18 s (54 k-points) and 28 s (108 k-points) on 4 vCPUs (Intel Xeon).", "NumPy and SciPy, dipolar sum over the spin density: 7 s on 4 vCPUs (Intel Xeon).", "r²SCAN single point with force-theorem magnetic anisotropy, continued from the converged state, 2 runs (16 atoms, 108 k-points, 864-point k-mesh for the non-self-consistent bands, spin-polarised): 9.0 to 10 min each on 4 vCPUs (Intel Xeon).", "Together these used 81 vCPU-minutes."]}}